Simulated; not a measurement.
{"formula": "BaPu2F8", "space_group": "P-1", "property": "magnetic ground state among collinear orders", "method": {"name": "r²SCAN", "program": "dft", "known_error": "On compounds of Ce, Yb and the actinides in our tests, it told rightly whether a magnet has a net moment or is an antiferromagnet in 29 of 41, and gave moments to 30 of 43 that have no magnetic order."}, "notes": ["The moments are spins alone, and a site's is that within a sphere whose radius is about 0.4 of its atom's shortest bond.", "The values with spin–orbit coupling rest on a further run, with no atom moved and the spins started along c. All the others leave it out. A small change in an actinide's spin doesn't show that the coupling matters little.", "A partly filled 5f shell has several states in r²SCAN, and a calculation can end in one that is up to 0.1 eV per atom above the lowest, with another gap and another ranking of the magnetic orders. An order of the 5f electrons can distort a crystal far more here than it really does: in our tests it strained a cubic one by 3.5%.", "The moments on plutonium are the spins alone, without the orbital moment, which opposes the spin and is usually as large or larger. The real moments on plutonium, and their order, may be quite different, or they may vanish. With five 5f electrons plutonium's real moment is about 1 μB at most, and with six it is zero, so a larger spin here doesn't mean a larger real moment.", "r²SCAN puts the filled 5f levels of plutonium too high and the empty ones too low, so the real gap may be much wider than r²SCAN's, as it was by 1.5 to 2 eV in our tests of three dioxides.", "With spin–orbit coupling a gap in r²SCAN is usually too narrow, so it needn't be nearer the real one than the gap without."], "caution": "Some of these results are doubtful; see the notes after them.", "structure": {"cell": {"a": 4.395, "b": 6.456, "c": 6.629, "alpha": 112.73, "beta": 98.11, "gamma": 94.48}, "sites": [["Ba", "1a", 0, 0, 0], ["Pu", "2i", 0.476, 0.3245, 0.6769], ["F", "2i", 0.0068, 0.7467, 0.2414], ["F", "2i", 0.2121, 0.383, 0.3714], ["F", "2i", 0.425, 0.9452, 0.6677], ["F", "2i", 0.4308, 0.6828, 0.9575]], "relaxed_in": "r²SCAN", "starting_structure": "a calculated one from the Alexandria database"}, "values": {"magnetic_order": "antiferromagnetic", "kind_of_order_is_decided_in_this_method": false, "net_moment_μB_per_formula_unit": 0.0, "site_moments_μB": {"Pu": [4.42, -4.42]}, "with_spin_orbit": {"sizes_of_spin_moments_μB": {"Pu": 4.27}}, "without_it_on_the_same_k_points": {"sizes_of_spin_moments_μB": {"Pu": 4.42}}, "list_of_orders_from_another_structure_or_filling": [{"order": "spins opposed in none of the Pu–Pu pairs at 3.83 Å, all at 3.97 Å and none at 4.38 Å", "energy_meV_per_magnetic_atom": -1.7}, {"order": "spins opposed in none of the Pu–Pu pairs at 3.83 Å, all at 3.97 Å and all at 4.38 Å", "energy_meV_per_magnetic_atom": -1.3}, {"order": "spins opposed in none of the Pu–Pu pairs at 3.83 Å, half at 3.97 Å and none at 4.38 Å", "energy_meV_per_magnetic_atom": -0.6}, {"order": "spins opposed in none of the Pu–Pu pairs at 3.83 Å, half at 3.97 Å and all at 4.38 Å", "energy_meV_per_magnetic_atom": -0.4}, {"order": "spins opposed in all of the Pu–Pu pairs at 3.83 Å, all at 3.97 Å and none at 4.38 Å", "energy_meV_per_magnetic_atom": -0.3}, {"order": "parallel spins", "energy_meV_per_magnetic_atom": 0}, {"order": "the ground state's order (spins opposed in all of the Pu–Pu pairs at 3.83 Å, half at 3.97 Å and none at 4.38 Å)", "energy_meV_per_magnetic_atom": 1.6}]}, "ground_state": {"method": "r²SCAN", "program": "dft", "energy_above_hull_meV_per_atom": 29}, "notes_on_the_results": {"notes": ["The lowest orders lie so close that the rougher and the final runs rank them differently, so the kind of order isn't decided.", "By their coarse meshes of k-points, the list's energies can be several meV off.", "The runs in the list of orders had another structure, spin state or filling of the orbitals than the ground state, so their energies don't measure the coupling of its spins.", "The crystal's relaxation began in space group C2/m with 11 atoms in the primitive cell, and didn't keep that symmetry.", "Spins are opposed in all of the Pu–Pu pairs at 3.85 Å and in half at 3.97 Å. The spins form (001) layers 2.1 to 3.9 Å apart, two up and two down.", "This is the lowest state found from 12 collinear starts. The list's distances and energies, per Pu, are from rougher runs with fewer k-points, on the structure to which parallel spins first relaxed. With the two compared states relaxed and with the full k-points, this state lies 1.6 meV per Pu below parallel spins. The order that is lowest in the list has no final run to set against this one, so the pattern of the opposed spins is in doubt. The list leaves out further states, from +0.1 up.", "Parallel spins gain 20 meV per Pu by a distortion that changes the crystal's symmetry, to which an opposed order led, and the comparison allows for that. Much of that gain may come from another filling of the f orbitals, and not from the atoms' moves."]}}